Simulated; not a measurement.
{"formula": "Ti6C2O", "space_group": "P4_2/mnm", "property": "orbital make-up of the electronic states", "method": {"name": "r²SCAN, with Löwdin's projections of the states", "program": "our DFT code", "known_error": "In our tests on 61 crystals, our DFT code and VASP agreed within 0.05 eV on a centre and 1 point on a share nine times in ten, but another choice of orbitals often changes a share by 10 to 60% of itself, and typically moves a centre by 0.1 eV, or by 0.3 for an early metal's d and 0.7 for a metal's p."}, "notes": ["Our DFT code projects the states on free atoms' orbitals, made orthogonal by Löwdin's method, and our own script averages over energy, so counts and shares are approximate.", "A shell's centre is the mean energy of the middle 80% of its filled states, over all its element's atoms, and its marks are the means around their 10% and 90% points. Its count includes its share of the bonds, so a formally empty shell has one too.", "What a shell has below the lowest energy that is counted, as in the 2s bands of N, O and F, is left out, so its count can be short.", "Energies are from the Fermi level, and states are counted down to −12 eV. A shell may have gaps between its marks, so its centre is a mean and needn't be a level. Weight in a distant band can pull a mark far out, and the centre too.", "Densities of states are of both spins, and are converged to about 5%, except beside narrow peaks and in dips. Those at the Fermi level are averaged over about 0.1 eV, so beside a steep edge they take in its tail.", "The rest of the states lies in shells that aren't named, such as most elements' outer s, or in no orbital, as between the atoms. Most metals' empty p shells aren't projected on, so their neighbours' counts and shares take in part of that weight."], "structure": {"cell": {"a": 4.987, "c": 9.24}, "sites": [["Ti", "4f", 0.2987, 0.2987, 0], ["Ti", "8j", 0.296, 0.296, 0.3355], ["C", "4e", 0, 0, 0.3311], ["O", "2a", 0, 0, 0]], "relaxed_in": "r²SCAN", "starting_structure": "a calculated one from the Open Quantum Materials Database"}, "values": {"filled_shells": {"Ti 3d": {"electrons_per_atom": 2.8, "centre_eV": -1.84, "lower_mark_eV": -6.1, "upper_mark_eV": -0.3}, "C 2p": {"electrons_per_atom": 3.4, "centre_eV": -3.63, "lower_mark_eV": -4.6, "upper_mark_eV": -2.4}, "O 2p": {"electrons_per_atom": 4.9, "centre_eV": -7.5, "lower_mark_eV": -7.6, "upper_mark_eV": -6.5}}, "states_at_the_fermi_level_per_eV_per_atom": 0.5, "mean_states_per_eV_per_atom_in_ranges_from_the_fermi_level": {"−1.5 to 0 eV": 0.87, "−0.3 to 0 eV": 0.59, "0 to 0.3 eV": 0.43, "0 to 1.5 eV": 0.66}, "shares_at_the_fermi_level_percent": {"Ti 3d": 91, "C 2p": 3, "O 2p": 1, "the rest": 5}, "states_at_the_fermi_level_per_eV_per_atom_of_its_element": {"Ti 3d": 0.68, "C 2p": 0.057, "O 2p": 0.037}}, "ground_state": {"method": "r²SCAN", "program": "our DFT code", "energy_above_hull_meV_per_atom": 1, "magnetic_order": "none"}, "notes_on_the_results": {"notes": ["Within 1.5 eV of the Fermi level the density of states, per eV and atom and averaged over about 0.1 eV, is highest (1.56) at −1.00 eV. It stays above half of that from −1.48 to −0.78 eV. Within 1.5 eV of the Fermi level it is lowest (0.40) at +0.15 eV."]}, "run_times": {"this_property": ["Our DFT code, r²SCAN single point with density of states (18 atoms, 196 k-points, 1,183-point k-mesh for the density of states): 20 s on 16 vCPUs (AMD EPYC)."]}}